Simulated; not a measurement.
{"formula": "NaCm(SO4)2", "space_group": "P-1", "property": "refractive index and optical absorption", "method": {"name": "r²SCAN by independent particles, moved to HSE06's gap, without excitons, local fields, phonons or spin–orbit coupling", "program": "dft", "known_error": "We have no test on magnets, and in our tests on 54 other crystals with direct gaps over 1.2 eV, it missed the refractive index measured below the gap by 3% on average."}, "notes": ["In a magnet one shift for all transitions is crude, and those within an ion's own shell, which colour many such crystals, are missing. If p, d or f levels of Cm form a band edge, spin–orbit coupling mixes them, which can brighten a weak or forbidden transition, though not one that parity forbids, and can shrink the spread between polarisations. r²SCAN misplaces the f levels of Cm, so the transitions from or to them are unreliable.", "Spin–orbit coupling, which is left out, narrows the band gap by an estimated 0.75 eV, and may move the onsets by as much.", "The onsets share the error of HSE06's gap. We have no test on such magnets, and in our tests on four magnetic dioxides of actinides HSE06 missed the measured gap by 0.3 eV on average.", "Coordinates of k are in the reciprocal axes of the conventional cell.", "The remaining notes are on the crystal's structure and ground state.", "Nearly all the compounds of Cm from which the hull is built are copies of like elements' compounds, so a missing competing phase is likelier than usual.", "The gap in r²SCAN is typically 20 to 30% too narrow, by our tests.", "With spin–orbit coupling a gap in r²SCAN is usually too narrow, so it needn't be nearer the real one than the gap without.", "r²SCAN can choose the wrong magnetic order, or give one to a crystal that really has none."], "caution": "The crystal's structure or ground state is in some doubt; see the notes after the results.", "structure": {"cell": {"a": 6.307, "b": 6.922, "c": 7.102, "alpha": 99.13, "beta": 96.22, "gamma": 90.67}, "sites": [["Na", "2i", 0.0598, 0.1929, 0.2864], ["Cm", "2i", 0.3615, 0.6949, 0.2045], ["S", "2i", 0.1321, 0.3171, 0.7855], ["S", "2i", 0.4362, 0.7868, 0.7141], ["O", "2i", 0.0017, 0.16, 0.8413], ["O", "2i", 0.0178, 0.5267, 0.2489], ["O", "2i", 0.2465, 0.2445, 0.6199], ["O", "2i", 0.2863, 0.7917, 0.5392], ["O", "2i", 0.303, 0.3925, 0.9443], ["O", "2i", 0.3108, 0.7941, 0.8789], ["O", "2i", 0.4106, 0.0442, 0.2538], ["O", "2i", 0.4394, 0.3923, 0.3125]], "relaxed_in": "r²SCAN", "starting_structure": "a guess, made by putting other elements into another crystal's structure, with its cell estimated from like compounds, by learned potentials and a fit to DFT's volumes"}, "values": {"refractive_index_at_long_wavelengths": 1.64, "electronic_permittivity": 2.7, "refractive_index_at_589_nm": 1.66, "refractive_index_at_589_nm_by_polarisation": {"at 17° from c": 1.64, "at 10° from b": 1.65, "at 13° from a": 1.68}, "birefringence_at_long_wavelengths": 0.035, "birefringence_at_589_nm": 0.036, "abbe_number": 85, "onset_of_direct_absorption_at_1_per_μm_eV": 7.09, "onset_above_band_gap_eV": 0.12, "onset_of_direct_absorption_at_10_per_μm_eV": 9.2, "direct_absorption_at_589_nm_per_μm": 0, "efficiency_of_an_ideal_solar_cell_0.5_μm_thick_by_direct_absorption_percent": 0.0}, "ground_state": {"method": "r²SCAN", "program": "dft", "energy_above_hull_meV_per_atom": 0, "magnetic_order": "antiferromagnetic", "kind_of_order_is_decided_in_this_method": false}, "notes_on_the_results": {"notes": ["Every transition is moved up by 2.37 eV, which makes the least direct gap 6.97 eV, as in HSE06. That is also its band gap.", "The transition across r²SCAN's least direct gap, at the zone-boundary point k = (0, 0.5, 0), is forbidden or nearly so: its Kane energy 2|p|²/m is under 0.01 eV. The first transition at that point whose mean Kane energy is 1 eV or more lies 2.72 eV higher.", "Some polarisation reaches 1 per μm at 7.03 eV, and at 7.17 eV all of them do, a spread of 0.13 eV. The first polarisation lies at 43° from c and the last at 22° from a, 61° apart.", "Up to 14 eV, the mean ε₂, smoothed by 0.1 eV, has peaks of 0.41 at 8.1 eV, 2.2 at 9.9 eV and 4.0 at 13.2 eV.", "The remaining notes are on the crystal's structure and ground state.", "The magnetic order is undecided, since the lowest states are too close to rank with confidence.", "The gap depends on the order: in r²SCAN and on the same k-points, another state, with a net moment of 7.0 μB per formula unit, has a gap that is 0.17 eV narrower."]}, "run_times": {"this_property": ["HSE06 single point with band energies (24 atoms, 3×3×3 k-mesh, bands at 10 k-points, spin-polarised): 15 min on 16 vCPUs (Intel Xeon).", "r²SCAN single point with independent-particle optics, 2 runs (24 atoms, 144 k-points, spin-polarised): 5.7 min (1 k-point for the optics, 68 empty bands) and 41 min (92 empty bands, k·p interpolation between the k-points) on 16 vCPUs (Intel Xeon).", "Together these used 16 vCPU-hours."]}}